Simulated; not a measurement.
{"formula": "SrPtCuIn5", "space_group": "Imm2", "property": "Bader charges", "method": {"name": "r²SCAN, with Bader's analysis of the density", "program": "our DFT code", "known_error": "In our tests on over 100 crystals, our DFT code's and VASP's mean charges of an element differed by 0.01 e in the median, and by about 0.3 e at most, in perchlorates, where our DFT code's match a calculation with all the electrons."}, "notes": ["Sites are numbered by element in the order of the structure's list, and are given only where an element's atoms differ by 0.05 e or more.", "A Bader charge is not an oxidation state: in a salt it's usually smaller, and in an alloy it also counts how the atoms share the space.", "Our own script averages the atoms' charges, and gives any maximum of the density on a bond between two like atoms of a non-metal or metalloid to those atoms.", "Electrons between the atoms, as in an electride, count as an atom's unless the density has a maximum there.", "The values leave out spin–orbit coupling."], "structure": {"cell": {"a": 4.376, "b": 7.964, "c": 10.677}, "sites": [["Sr", "2a", 0, 0, 0], ["Pt", "2b", 0, 0.5, 0.2462], ["Cu", "2b", 0, 0.5, 0.755], ["In", "2b", 0, 0.5, 0.9973], ["In", "4d", 0, 0.1933, 0.3528], ["In", "4d", 0, 0.1968, 0.6591]], "relaxed_in": "r²SCAN", "starting_structure": "a calculated one from the Open Quantum Materials Database"}, "values": {"mean_charges_e": {"Sr": 1.42, "Pt": -1.42, "Cu": -0.55, "In": 0.11}, "charges_of_unlike_sites_e": {"In1": 0.11, "In2": 0.08, "In3": 0.14}, "mean_basin_volumes_Å3": {"Sr": 21.1, "Pt": 27.0, "Cu": 19.1, "In": 23.8}}, "ground_state": {"method": "r²SCAN", "program": "our DFT code", "energy_above_hull_meV_per_atom": 36, "magnetic_order": "none"}, "run_times": {"this_property": ["Our DFT code, r²SCAN single point with Bader charges (8 atoms, 540 k-points): 45 s on 4 vCPUs (AMD EPYC)."]}}